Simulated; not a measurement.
{"formula": "Y8MgC4", "space_group": "C2/m", "property": "Bader charges", "method": {"name": "r²SCAN, with Bader's analysis of the density", "program": "our DFT code", "known_error": "In our tests on over 100 crystals, our DFT code's and VASP's mean charges of an element differed by 0.01 e in the median, and by about 0.3 e at most, in perchlorates, where our DFT code's match a calculation with all the electrons."}, "notes": ["Sites are numbered by element in the order of the structure's list, and are given only where an element's atoms differ by 0.05 e or more.", "A Bader charge is not an oxidation state: in a salt it's usually smaller, and in an alloy it also counts how the atoms share the space.", "Our own script averages the atoms' charges, and gives any maximum of the density on a bond between two like atoms of a non-metal or metalloid to those atoms.", "Electrons between the atoms, as in an electride, count as an atom's unless the density has a maximum there.", "The remaining notes are on the crystal's structure and ground state.", "r²SCAN can give a metal moments that are too large, or that the real one lacks, and can choose the wrong order."], "caution": "The crystal's structure or ground state is in some doubt; see the notes after the results.", "structure": {"cell": {"a": 17.843, "b": 3.632, "c": 12.295, "beta": 132.29}, "sites": [["Y", "4i", 0.0421, 0, 0.7246], ["Y", "4i", 0.299, 0, 0.9405], ["Y", "4i", 0.3388, 0, 0.6578], ["Y", "4i", 0.3573, 0, 0.4002], ["Mg", "2a", 0, 0, 0], ["C", "4i", 0.1499, 0, 0.4687], ["C", "4i", 0.331, 0, 0.1705]], "relaxed_in": "r²SCAN", "starting_structure": "a calculated one from the Alexandria database"}, "values": {"mean_charges_e": {"Y": 1.39, "Mg": -1.38, "C": -2.44}, "charges_of_unlike_sites_e": {"Y1": 1.4, "Y2": 1.51, "Y3": 1.51, "Y4": 1.15}, "mean_basin_volumes_Å3": {"Y": 20.2, "Mg": 45.6, "C": 22.0}}, "ground_state": {"method": "r²SCAN", "program": "our DFT code", "energy_above_hull_meV_per_atom": 52, "magnetic_order": "ferromagnetic", "kind_of_order_is_decided_in_this_method": false}, "notes_on_the_results": {"notes": ["The remaining notes are on the crystal's structure and ground state.", "The magnetic order is undecided, since a rougher run with opposed spins, which are slight within the atomic spheres, ended near or below parallel spins and wasn't followed up."]}, "run_times": {"this_property": ["Our DFT code, r²SCAN single point with Bader charges (13 atoms, 320 k-points, spin-polarised): 9.8 min on 16 vCPUs (AMD EPYC)."]}}